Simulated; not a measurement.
{"formula": "RaFeAsO", "space_group": "P4/nmm", "property": "magnetic ground state among collinear orders", "method": {"name": "r²SCAN", "program": "dft", "known_error": "On metals of V to Ni other than oxides and halides in our tests, it told rightly whether a magnet has a net moment or is an antiferromagnet in 82 of 96, made strong magnets' net moments 14% too large on average, and gave moments to 13 of 22 that have no magnetic order."}, "notes": ["The moments are spins alone, and a site's is that within a sphere whose radius is about 0.4 of its atom's shortest bond.", "The values with spin–orbit coupling rest on a further run, with no atom moved and the spins started along c. All the others leave it out.", "Moments that are too large can reverse the polarisation's sign, as they do in iron.", "Nearly all the compounds of Ra from which the hull is built are copies of like elements' compounds, so a missing competing phase is likelier than usual.", "In our tests r²SCAN made most magnetic metals' net moments too large, a few by over half. A weak moment can be several times too large, and even a large one may not be real.", "In square sheets of Fe in tetrahedra, r²SCAN gives moments that are too large, and often a gap. Real crystals with such sheets are mostly metals, with smaller moments or, as in FeSe and LiFeAs, no magnetic order."], "caution": "Some of these results are doubtful; see the notes after them.", "values": {"magnetic_order": "ferrimagnetic", "kind_of_order_is_decided_in_this_method": true, "net_moment_μB_per_formula_unit": 0.29, "magnetisation_T": 0.036, "site_moments_μB": {"Fe": [2.98, -2.98], "O": 0.31}, "spin_polarisation_at_fermi_level_percent": -69, "with_spin_orbit": {"sizes_of_spin_moments_μB": {"Fe": 2.98, "O": 0.3}, "net_spin_moment_μB_per_formula_unit": 0.28}, "without_it_on_the_same_k_points": {"sizes_of_spin_moments_μB": {"Fe": 2.98, "O": 0.31}, "net_spin_moment_μB_per_formula_unit": 0.29}, "list_of_orders": [{"order": "the ground state's order (spins opposed in all of the Fe–Fe pairs at 2.99 Å and none at 10.70 Å)", "energy_meV_per_magnetic_atom": -392}, {"order": "spins opposed in all of the Fe–Fe pairs at 2.99 Å and all at 10.70 Å", "energy_meV_per_magnetic_atom": -388}, {"order": "spins opposed in half of the Fe–Fe pairs at 2.99 Å and all at 10.70 Å", "energy_meV_per_magnetic_atom": -324}, {"order": "spins opposed in half of the Fe–Fe pairs at 2.99 Å and none at 10.70 Å", "energy_meV_per_magnetic_atom": -259}, {"order": "parallel spins", "energy_meV_per_magnetic_atom": 0}]}, "structure": {"origin_choice": 2, "cell": {"a": 4.207, "c": 10.771}, "sites": [["Ra", "2c", 0.25, 0.25, 0.3652], ["Fe", "2a", 0.75, 0.25, 0], ["As", "2c", 0.25, 0.25, 0.8849], ["O", "2b", 0.75, 0.25, 0.5]], "relaxed_in": "r²SCAN", "starting_structure": "a guess, made by putting other elements into another crystal's structure, with its cell estimated from like compounds, by learned potentials and a fit to DFT's volumes"}, "ground_state": {"method": "r²SCAN", "program": "dft", "energy_above_hull_meV_per_atom": 283}, "notes_on_the_results": {"notes": ["By their coarse meshes of k-points, the list's energies can be several meV off.", "The polarisation is averaged over about 0.1 eV, and is negative since it favours the minority spin.", "Spins are opposed in all of the Fe–Fe pairs at 2.97 Å and in none at 4.21 Å.", "This is the lowest state found from 17 collinear starts. The list's distances and energies, per Fe, are from rougher runs with fewer k-points, on one structure close to the final one. With the two compared states relaxed and with the full k-points, this state lies 256 meV per Fe below parallel spins. The list leaves out further states."]}}